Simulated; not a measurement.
{"material": "Pnma Co₂Si(100) on Cmcm BaPd(010)", "family": "joints between two conductors", "design": {"substrate": "BaPd", "film": "Co2Si", "fit": 1}, "method": "One abrupt interface between two stoichiometric slabs in vacuum, at 0 K, with the film strained to the substrate. Indices are on the axes of each space group's standard setting. Each crystal was relaxed beforehand in r²SCAN+rVV10 in VASP. The learned potential PET-MAD ranked its faces and endings, and with D3 chose the arrangement, and but for magnetic metals and some other magnets set the film's thinning and inner displacements and each slab's far face, which DFT holds as they are. r²SCAN+rVV10 in our DFT code (PAW, 480 eV, dipole correction) relaxed up to 6 Å on each side of the interface, and the same atoms of each slab alone, for up to three pairs of endings. The values are those of the pair with the highest work of separation less the cost of its two cuts, which is the potential's less what the bare slabs gain in DFT.", "check_against_measurements": {"summary": "The works were compared with published values for 30 pairs. The 6 pairs of solid elements, whose values rest on estimated surface energies, were 0.27 J/m² off (root mean square), but the 24 of a metal on a carbide, nitride or boride, mostly measured as liquid drops and then raised by 28% (the median by which the solid metals' calculated surface energies exceed their liquids' measured surface tensions), were 1.3 J/m² too high on average, and their differences hardly beat predicting none (1.15 against 1.26 J/m²). The work functions of 41 faces, nearly all of elements, were 0.31 eV off, and 0.11 eV too low on average. Works between other compounds, and the distance, are unchecked. About a fifth of the library was added after this comparison: most of its magnets, ordered alloys and semimetals, every crystal of over 24 atoms, and those with Pr, Nd or a noble gas.", "properties": {"work of separation": {"bar": "missed, with an error in a change of 1.18 J/m², against a bar of 0.45 and 1.44 for predicting no change", "least_change_taken_as_resolved": "1.45 J/m²"}, "contact potential": {"bar": "missed, with an error in a change of 0.41 eV, against a bar of 0.30 and 0.82 for predicting no change", "least_change_taken_as_resolved": "0.45 eV"}}}, "warnings": ["Co₂Si is taken to have no magnetic order, and so has no spin here, whether or not r²SCAN would give it a moment.", "Nothing tests how far the two crystals would react in time, or whether this interface could be grown. Other faces, endings or oxygen contents can give very different values."], "caution": "Some of these results are doubtful; see the notes after them.", "substrate": {"formula": "BaPd", "space_group": "Cmcm", "lattice_lengths_A": [4.395, 11.812, 4.611], "face": "(010)", "cells_in_the_ending": 1, "outer_planes_before_relaxing": "Ba, Pd at 0.8 Å, Pd at 2.5 Å", "on_the_relaxed_bare_face": "each element's outermost atom lies at a depth of 0.0 Å for Ba and 1.0 Å for Pd", "bare_work_function_eV": 2.16}, "film": {"formula": "Co2Si", "space_group": "Pnma", "lattice_lengths_A": [4.798, 3.659, 6.982], "face": "(100)", "cells_in_the_ending": 1, "outer_planes_before_relaxing": "Co, CoSi at 0.7 Å, CoSi at 1.3 Å, Co at 2.0 Å", "on_the_relaxed_bare_face": "each element's outermost atom lies at a depth of 0.0 Å for Co and 0.6 Å for Si", "note": "The lattice lengths are the unstrained crystal's, and the bare levels the strained film's.", "bare_work_function_eV": 4.4}, "fit": "4 cells of Co₂Si(100) on 5 of BaPd(010), with [02-1] along [201], in 101.3 Å² and 160 atoms; the film is strained by +1.1% and −1.9% in the plane and +0.5% along its normal", "values": {"work_of_separation_J_per_m2": 1.87, "shortest_distance_across_A": 2.33, "contact_potential_eV": 2.24}, "standard_errors": {}, "definitions": {"work_of_separation_J_per_m2": "The energy to part the interface into two relaxed slabs, with the film still strained.", "shortest_distance_across_A": "The shortest distance between an atom of the substrate and one of the film.", "contact_potential_eV": "The film's work function less the substrate's, on the bare faces that join."}, "search": ["the learned potential PET-MAD, with D3's dispersion, relaxed 30 placings of 3 pairs of endings, and has a work of separation of 2.05 J/m² for this one", "BaPd ends, before relaxing and in one cell of its face, in Ba, Pd at 0.8 Å, Pd at 2.5 Å", "Co₂Si ends, before relaxing and in one cell of its face, in Co, CoSi at 0.7 Å, CoSi at 1.3 Å, Co at 2.0 Å"], "other_endings": ["in the same DFT with Co₂Si ending in Co, Co at 0.4 Å, CoSi at 1.1 Å, CoSi at 1.7 Å, which ranks 0.07 J/m² behind: contact potential +1.89 eV and work of separation 1.92 J/m², with a bare work function of 4.05 eV for Co₂Si and Co–Pd nearest across (its joined cell's furthest atom, of Co, moved 2.30 Å; less sure, for a rearranged joined cell and the start of a reaction or of mixing)", "in the same DFT with Co₂Si ending in CoSi, CoSi at 0.7 Å, Co at 1.4 Å, Co at 1.8 Å, which ranks 0.29 J/m² behind: contact potential +2.59 eV and work of separation 1.72 J/m², with a bare work function of 4.75 eV for Co₂Si and Si–Pd nearest across (its joined cell's furthest atom, of Pd, moved 1.80 Å; less sure, for a rearranged joined cell, the start of a reaction or of mixing and a slab that may have changed form)"], "bonding": "shortest distance across 2.33 Å (Si–Pd, the film's atom first); contacts within 1.17 times their covalent radii and 0.7 Å of both atoms' shortest: Si–Pd 3.0 per nm² at 2.33–2.46 Å, Co–Ba 10.9 per nm² at 2.53–3.61 Å, Co–Pd 8.9 per nm² at 2.63–2.83 Å, Si–Ba 6.9 per nm² at 3.10–3.73 Å", "structure": {"cell_A": [[-8.789, 4.611, 0.0], [-4.395, -9.222, 0.0], [0.0, 0.0, 35.84]], "symbols": "Ba Pd Pd Ba Ba Pd Pd Ba Ba Pd Pd Ba Ba Pd Pd Ba Ba Pd Pd Ba Ba Pd Pd Ba Ba Pd Pd Ba Ba Pd Pd Ba Ba Pd Pd Ba Ba Pd Pd Ba Co Co Si Si Co Co Co Co Si Si Co Co Co Co Si Si Co Co Co Co Si Si Co Co Co Co Si Si Co Co Co Co Si Si Co Co Co Co Si Si Co Co Co Co Si Si Co Co Co Co Si Si Co Co Co Co Si Si Co Co Co Co Si Si Co Co Co Co Si Si Co Co Co Co Si Si Co Co Co Co Si Si Co Co Co Co Si Si Co Co Co Co Si Si Co Co Co Co Si Si Co Co Co Co Si Si Co Co Co Co Si Si Co Co Co Co Si Si Co Co", "substrate_atoms": 40, "positions_from_the_learned_potential_A": [[-6.59, -3.45, 6.8], [-8.79, -1.14, 7.78], [-8.79, -3.45, 9.28], [-6.59, -1.15, 10.12], [-8.54, -3.5, 12.56], [-6.5, -1.34, 13.45], [-6.72, -3.59, 15.44], [-4.18, -1.73, 16.04], [-6.59, 1.16, 6.8], [-8.79, 3.47, 7.78], [-8.79, 1.16, 9.28], [-10.99, -5.76, 10.12], [-8.7, 1.21, 12.64], [-11.1, -5.7, 13.14], [-5.84, 0.91, 17.06], [-9.35, -5.16, 15.94], [-2.2, -3.45, 6.8], [-4.4, -1.14, 7.78], [-4.39, -3.45, 9.28], [-2.2, -1.15, 10.12], [-4.4, -3.47, 12.71], [-2.2, -1.2, 13.54], [-1.83, -3.39, 15.53], [-8.63, 3.67, 15.74], [-6.59, -8.06, 6.8], [-8.79, -5.75, 7.78], [-4.39, 1.16, 9.28], [-6.59, -5.76, 10.12], [-4.54, 1.13, 13.08], [-6.68, -5.74, 13.72], [-2.4, 1.22, 15.39], [-4.11, -6.0, 15.92], [-10.99, -3.45, 6.8], [-4.4, -5.75, 7.78], [-4.39, -8.06, 9.28], [-10.99, -1.15, 10.12], [-4.77, -8.0, 12.55], [-10.91, -0.6, 13.44], [-11.04, -3.16, 14.01], [-8.66, -0.98, 15.8], [-4.16, -2.4, 29.04], [-8.66, 3.72, 28.48], [-2.01, -1.66, 28.47], [-4.76, -4.53, 28.12], [-2.62, -3.78, 27.77], [-9.2, 1.61, 27.28], [-4.59, -2.56, 26.82], [-2.33, -1.76, 26.17], [-8.94, 3.62, 26.11], [-2.88, -3.87, 25.53], [-5.06, -4.64, 25.5], [-9.51, 1.48, 24.84], [-4.2, -2.4, 24.44], [-8.66, 3.72, 23.83], [-2.04, -1.67, 23.7], [-4.78, -4.55, 23.21], [-2.61, -3.78, 23.05], [-9.14, 1.64, 22.45], [-4.56, -2.55, 22.05], [-2.32, -1.74, 21.4], [-8.95, 3.65, 21.36], [-2.88, -3.85, 20.74], [-5.03, -4.65, 20.76], [-9.57, 1.51, 20.05], [-4.15, -2.28, 19.59], [-8.67, 3.7, 19.13], [-2.08, -1.54, 18.7], [-4.67, -4.41, 18.53], [-2.54, -3.72, 18.19], [-9.13, 1.63, 17.74], [-5.26, 1.06, 29.04], [-5.37, -6.65, 28.48], [-7.51, -7.42, 28.47], [-5.86, -1.07, 28.12], [-3.72, -0.32, 27.77], [-1.51, 0.46, 27.28], [-5.69, 0.9, 26.82], [-3.43, 1.69, 26.17], [-5.64, -6.76, 26.11], [-3.98, -0.41, 25.53], [-6.16, -1.18, 25.5], [-1.82, 0.33, 24.84], [-5.3, 1.06, 24.44], [-5.36, -6.65, 23.83], [-7.53, -7.43, 23.7], [-5.88, -1.09, 23.21], [-3.71, -0.32, 23.07], [-1.44, 0.5, 22.45], [-5.68, 0.91, 22.08], [-3.41, 1.71, 21.44], [-5.63, -6.77, 21.27], [-3.97, -0.35, 20.8], [-6.16, -1.2, 20.78], [-1.82, 0.39, 20.04], [-5.5, 0.99, 19.74], [-5.33, -6.61, 19.01], [-7.08, -7.12, 17.61], [-5.89, -1.07, 18.53], [-3.71, 0.18, 18.5], [-1.28, 0.43, 17.7], [-3.06, -5.86, 29.04], [-7.56, 0.26, 28.48], [-9.71, -0.51, 28.47], [-12.45, -3.38, 28.12], [-10.31, -2.63, 27.77], [-8.1, -1.85, 27.28], [-3.49, -6.02, 26.82], [-10.02, -0.61, 26.17], [-7.84, 0.16, 26.11], [-10.57, -2.71, 25.53], [-3.96, -8.1, 25.5], [-8.41, -1.98, 24.84], [-3.1, -5.86, 24.44], [-7.56, 0.26, 23.83], [-9.73, -0.52, 23.7], [-12.47, -3.4, 23.21], [-10.3, -2.63, 23.06], [-8.05, -1.81, 22.45], [-3.47, -6.04, 22.05], [-10.02, -0.61, 21.4], [-7.85, 0.16, 21.32], [-10.55, -2.73, 20.75], [-3.94, -8.1, 20.66], [-8.4, -2.0, 20.03], [-3.12, -5.86, 19.6], [-7.64, 0.22, 19.05], [-9.77, -0.53, 18.9], [-12.36, -3.42, 18.41], [-10.22, -2.64, 18.35], [-7.73, -2.42, 17.66], [-10.75, -4.7, 29.04], [-6.47, -3.2, 28.48], [-8.61, -3.97, 28.47], [-6.96, 2.38, 28.12], [-9.21, -6.08, 27.77], [-7.0, -5.31, 27.28], [-11.18, -4.86, 26.82], [-8.92, -4.07, 26.17], [-6.74, -3.3, 26.11], [-9.47, -6.17, 25.53], [-7.26, 2.28, 25.5], [-7.31, -5.44, 24.84], [-10.79, -4.7, 24.44], [-6.46, -3.2, 23.83], [-8.63, -3.97, 23.7], [-6.98, 2.37, 23.21], [-9.2, -6.08, 23.09], [-6.93, -5.31, 22.46], [-11.17, -4.86, 22.04], [-8.9, -4.08, 21.4], [-6.73, -3.32, 21.45], [-9.48, -6.2, 20.84], [-7.31, 2.28, 20.74], [-7.26, -5.48, 20.06], [-10.77, -4.8, 19.58], [-6.37, -3.18, 19.27], [-8.65, -4.1, 18.96], [-6.97, 2.41, 18.47], [-8.96, -6.45, 18.57], [-6.82, -4.87, 17.69]], "relaxed_positions_A": [[-6.59, -3.45, 6.8], [-8.79, -1.14, 7.78], [-8.79, -3.45, 9.28], [-6.59, -1.15, 10.12], [-8.57, -3.51, 12.53], [-6.5, -1.36, 13.48], [-6.69, -3.6, 15.45], [-4.17, -1.7, 16.04], [-6.59, 1.16, 6.8], [-8.79, 3.47, 7.78], [-8.79, 1.16, 9.28], [-10.99, -5.76, 10.12], [-8.66, 1.21, 12.65], [-11.04, -5.69, 13.18], [-5.82, 0.91, 17.1], [-9.35, -5.12, 15.95], [-2.2, -3.45, 6.8], [-4.4, -1.14, 7.78], [-4.39, -3.45, 9.28], [-2.2, -1.15, 10.12], [-4.41, -3.46, 12.69], [-2.18, -1.21, 13.59], [-1.79, -3.37, 15.58], [-8.6, 3.7, 15.75], [-6.59, -8.06, 6.8], [-8.79, -5.75, 7.78], [-4.39, 1.16, 9.28], [-6.59, -5.76, 10.12], [-4.53, 1.12, 13.08], [-6.65, -5.76, 13.75], [-2.31, 1.18, 15.36], [-4.14, -5.98, 15.93], [-10.99, -3.45, 6.8], [-4.4, -5.75, 7.78], [-4.39, -8.06, 9.28], [-10.99, -1.15, 10.12], [-4.7, -8.01, 12.53], [-10.9, -0.56, 13.5], [-11.02, -3.14, 14.03], [-8.64, -1.0, 15.82], [-4.16, -2.4, 29.09], [-8.67, 3.72, 28.53], [-2.02, -1.67, 28.52], [-4.76, -4.54, 28.17], [-2.62, -3.78, 27.82], [-9.2, 1.61, 27.33], [-4.59, -2.56, 26.87], [-2.33, -1.77, 26.22], [-8.94, 3.61, 26.16], [-2.89, -3.87, 25.58], [-5.06, -4.65, 25.55], [-9.51, 1.47, 24.89], [-4.2, -2.4, 24.49], [-8.66, 3.72, 23.88], [-2.04, -1.67, 23.75], [-4.79, -4.55, 23.26], [-2.62, -3.79, 23.08], [-9.14, 1.64, 22.51], [-4.56, -2.56, 22.08], [-2.32, -1.75, 21.46], [-8.96, 3.64, 21.4], [-2.88, -3.86, 20.76], [-5.03, -4.66, 20.8], [-9.58, 1.5, 20.09], [-4.16, -2.28, 19.61], [-8.67, 3.68, 19.19], [-2.07, -1.54, 18.69], [-4.66, -4.41, 18.56], [-2.52, -3.72, 18.23], [-9.12, 1.62, 17.78], [-5.26, 1.05, 29.09], [-5.37, -6.66, 28.53], [-7.51, -7.43, 28.52], [-5.86, -1.08, 28.17], [-3.72, -0.33, 27.82], [-1.51, 0.45, 27.33], [-5.69, 0.9, 26.87], [-3.43, 1.69, 26.22], [-5.65, -6.76, 26.16], [-3.98, -0.41, 25.58], [-6.16, -1.19, 25.55], [-1.82, 0.32, 24.89], [-5.3, 1.06, 24.49], [-5.36, -6.66, 23.88], [-7.54, -7.44, 23.75], [-5.89, -1.1, 23.26], [-3.72, -0.32, 23.11], [-1.44, 0.5, 22.51], [-5.69, 0.9, 22.11], [-3.41, 1.7, 21.49], [-5.64, -6.78, 21.3], [-3.96, -0.36, 20.82], [-6.15, -1.2, 20.81], [-1.81, 0.37, 20.08], [-5.5, 0.98, 19.77], [-5.36, -6.61, 19.05], [-7.08, -7.13, 17.56], [-5.89, -1.07, 18.56], [-3.7, 0.19, 18.54], [-1.28, 0.44, 17.74], [-3.06, -5.86, 29.09], [-7.57, 0.26, 28.53], [-9.71, -0.51, 28.52], [-12.45, -3.38, 28.17], [-10.31, -2.63, 27.82], [-8.1, -1.85, 27.33], [-3.49, -6.02, 26.87], [-10.02, -0.62, 26.22], [-7.85, 0.15, 26.16], [-10.58, -2.72, 25.58], [-3.96, -8.11, 25.55], [-8.41, -1.98, 24.89], [-3.1, -5.86, 24.49], [-7.56, 0.26, 23.88], [-9.73, -0.52, 23.75], [-12.48, -3.4, 23.26], [-10.31, -2.64, 23.09], [-8.04, -1.82, 22.51], [-3.48, -6.05, 22.07], [-10.02, -0.62, 21.44], [-7.86, 0.15, 21.37], [-10.56, -2.74, 20.77], [-3.94, -8.11, 20.7], [-8.41, -2.03, 20.08], [-3.13, -5.88, 19.63], [-7.65, 0.2, 19.13], [-9.77, -0.55, 18.92], [-12.38, -3.43, 18.45], [-10.25, -2.66, 18.39], [-7.73, -2.41, 17.72], [-10.75, -4.71, 29.09], [-6.47, -3.2, 28.53], [-8.61, -3.97, 28.52], [-6.96, 2.38, 28.17], [-9.21, -6.09, 27.82], [-7.0, -5.31, 27.33], [-11.18, -4.87, 26.87], [-8.92, -4.08, 26.22], [-6.75, -3.31, 26.16], [-9.48, -6.18, 25.58], [-7.26, 2.27, 25.55], [-7.32, -5.44, 24.89], [-10.79, -4.71, 24.49], [-6.46, -3.2, 23.88], [-8.63, -3.98, 23.75], [-6.98, 2.36, 23.26], [-9.21, -6.08, 23.13], [-6.92, -5.31, 22.52], [-11.18, -4.87, 22.07], [-8.91, -4.09, 21.45], [-6.74, -3.33, 21.47], [-9.47, -6.21, 20.86], [-7.31, 2.27, 20.79], [-7.26, -5.45, 20.11], [-10.78, -4.83, 19.6], [-6.37, -3.19, 19.31], [-8.66, -4.12, 18.95], [-6.98, 2.38, 18.49], [-8.94, -6.46, 18.61], [-6.82, -4.88, 17.74]], "largest_force_eV_per_A": 0.019}, "notes_on_the_results": {"warnings": ["The joined cell has rearranged, moving an atom of Pd in BaPd by 2.1 Å and an atom of Si in Co₂Si by 1.5 Å, and another search could end elsewhere.", "The crystals have begun to react or mix, and the values include that. These atoms have lost at least half of their shortest bonds to their own crystal, and are bonded to the other: 1 Pd of BaPd (from Pd to Si).", "In the joined cell, through much of the slab of BaPd, some distances between neighbours have changed by about 0.4 Å beyond any strain, so it may no longer have the structure that is named.", "Co₂Si relaxed to a volume 6% under that of the measured structure from which it started."]}, "run_times": ["structure search with the learned potential PET-MAD and D3 (160 atoms): 630 s on 16 vCPUs (AMD EPYC).", "r²SCAN+rVV10 relaxation of a slab in our DFT code, 6 runs (120 to 160 atoms): 213 to 701 s each on 16 vCPUs (Intel Xeon).", "r²SCAN+rVV10 single point of a slab in our DFT code, 6 runs (120 to 160 atoms): 286 to 1,129 s each on 16 vCPUs (Intel Xeon).", "r²SCAN+rVV10 relaxation of a slab in our DFT code (40 atoms): 135 s on 16 vCPUs (Intel Xeon).", "r²SCAN+rVV10 single point of a slab in our DFT code (40 atoms): 463 s on 16 vCPUs (Intel Xeon)."]}